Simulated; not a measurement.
{"formula": "Ca2Ni3PtSn4", "space_group": "P-4m2", "property": "Mössbauer parameters", "of": {"nucleus": "119Sn"}, "method": {"name": "r²SCAN", "program": "dft", "known_error": "In our tests its isomer shifts missed 27 measured ones by 0.12 mm/s on average, and its splittings were typically a quarter off, and too large for tin(II)."}, "notes": ["The parameters are for atoms at rest. Velocities are for the γ ray of 23.87 keV. The splitting has the sign of eQVzz, for the excited level's tabulated quadrupole moment Q of −132 mb (Stone, IAEA, INDC(NDS)-0833, 2021). A site's number counts its element's sites in the structure's order.", "The isomer shift is against CaSnO₃ or SnO₂, from the density at the nucleus by a straight line that is fitted to the measured shifts of 27 sites. How well it ranks similar crystals hasn't been tested.", "Spin–orbit coupling is left out, which can move the gradients at and beside Pt and Sn. In our tests it moved some heavy elements' by next to nothing, and Bi's in Bi₂Se₃ by over half."], "structure": {"cell": {"a": 4.405, "c": 10.44}, "sites": [["Ca", "2g", 0, 0.5, 0.2458], ["Ni", "1a", 0, 0, 0], ["Ni", "2g", 0, 0.5, 0.6264], ["Pt", "1b", 0.5, 0.5, 0], ["Sn", "1c", 0.5, 0.5, 0.5], ["Sn", "1d", 0, 0, 0.5], ["Sn", "2g", 0, 0.5, 0.8648]], "relaxed_in": "r²SCAN", "starting_structure": "a calculated one from the Alexandria database"}, "values": {"sites": {"Sn1": {"isomer_shift_mm_per_s": 1.72, "quadrupole_splitting_mm_per_s": 0.92, "Vzz_1e21_V_per_m2": -11.1, "asymmetry": 0, "Vzz_axis": "along c"}, "Sn2": {"isomer_shift_mm_per_s": 1.72, "quadrupole_splitting_mm_per_s": 0.91, "Vzz_1e21_V_per_m2": -11.0, "asymmetry": 0, "Vzz_axis": "along c"}, "Sn3": {"isomer_shift_mm_per_s": 1.72, "quadrupole_splitting_mm_per_s": 0.33, "Vzz_1e21_V_per_m2": -3.71, "asymmetry": 0.6, "Vzz_axis": "along c (towards a neighbouring Ni)"}}, "mean_isomer_shift_mm_per_s": 1.72}, "ground_state": {"method": "r²SCAN", "program": "dft", "energy_above_hull_meV_per_atom": 69, "magnetic_order": "none"}, "notes_on_the_results": {"notes": ["By Löwdin's projections, Sn1's valence shell holds 1.42 s and 2.98 p electrons, of which the p orbital along the axis of Vzz holds 1.16 electrons, and the two across it 0.91 each on average; Sn2's valence shell holds 1.42 s and 2.97 p electrons, of which the p orbital along the axis of Vzz holds 1.15 electrons, and the two across it 0.91 each on average; Sn3's valence shell holds 1.46 s and 3.07 p electrons, of which the p orbital along the axis of Vzz holds 1.01 electrons, and the two across it 1.03 each on average. These counts move charge from anions to cations, so they compare only between sites with like neighbours, and to about 0.03 electron. In our tests such counts followed large changes of a gradient, but not always those of about 10%. In a few test crystals an s electron was worth about +3.6 mm/s of shift, and a p electron −0.4."]}, "run_times": {"this_property": ["r²SCAN single point with electric field gradients, 2 runs (10 atoms): 20 s (968 k-points) and 45 s (1,960 k-points) on 16 vCPUs (AMD EPYC).", "r²SCAN single point (10 atoms, 432 k-points): 50 s on 4 vCPUs (AMD EPYC).", "Together these used 21 vCPU-minutes."]}}